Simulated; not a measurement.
{"formula": "LuHI", "space_group": "R-3m", "property": "relaxed structure and formation energy", "method": {"name": "r²SCAN+rVV10", "program": "our DFT code", "known_error": "On layered crystals in our tests, it missed measured formation enthalpies by 0.08 eV per atom and volumes by 1.9% on average. Its competing phases and elements may have used any of our builds. Put on one zero, their energies agreed within 0.13 meV per atom in nine of ten, but about one magnetic run in fifty ended in another state."}, "notes": ["The values with spin–orbit coupling rest on a further run, with no atom moved. All the others leave it out. In our tests on six compounds, our DFT code and VASP differed by 0.01 eV per atom on average in the coupling's effect on the formation energy.", "The hull is built from a list of measured and predicted phases of these elements, in the same method. Most of those were relaxed by a learned potential and then loosely by DFT, which in a few left the potential's cell as it was.", "The states at the Fermi level are averaged over about 0.1 eV.", "The formation energy leaves out zero-point energy, which matters with so much hydrogen.", "The formation energy is relative to hcp Lu (ferromagnetic in r²SCAN+rVV10, unlike the real metal; the moments lower that metal by about 25 meV per Lu atom), H₂ molecules and solid I₂.", "Our list of phases has no other structure of this formula, so none was compared."], "structure": {"cell": {"a": 3.833, "c": 30.5}, "sites": [["Lu", "6c", 0, 0, 0.1256], ["H", "6c", 0, 0, 0.1947], ["I", "6c", 0, 0, 0.3917]], "relaxed_in": "r²SCAN+rVV10", "before_relaxation": {"source": "a calculated one from the Alexandria database", "space_group": "R-3m", "cell": {"a": 3.854, "c": 32.038}, "sites": [["Lu", "6c", 0, 0, 0.1269], ["H", "6c", 0, 0, 0.1935], ["I", "6c", 0, 0, 0.3962]]}}, "values": {"formation_energy_eV_per_atom": -1.083, "energy_above_hull_meV_per_atom": 0, "cohesive_energy_eV_per_atom": 3.88, "band_gap_eV": 0.0, "states_at_fermi_level_per_eV_per_atom": 0.09, "unenhanced_sommerfeld_coefficient_mJ_per_K2_per_mol_of_atoms": 0.21, "density_g_per_cm3": 7.78, "volume_Å3_per_atom": 21.56, "magnetic_order": "none", "formation_energy_with_spin_orbit_eV_per_atom": -1.073, "band_gap_with_spin_orbit_eV": 0.0, "states_at_fermi_level_with_spin_orbit_per_eV_per_atom": 0.08, "dimensions_of_bonding": 2, "is_polar": false, "nearest_neighbours_Å": {"Lu–H": 2.11, "Lu–I": 3.02}, "neighbours": {"Lu": "4 H (1 at 2.11 and 3 at 2.25 Å) and 3 I at 3.02 Å", "H": "4 Lu (1 at 2.11 and 3 at 2.25 Å)", "I": "3 Lu at 3.02 Å"}, "shortest_distances_of_other_pairs_Å": {"Lu–Lu": 3.34}, "lowest_mixture_of_other_formulas": [{"formula": "LuH2", "space_group": "Fm-3m", "share_of_atoms": 0.5, "formation_energy_eV_per_atom": -0.786, "structure_is_from": "the Materials Project"}, {"formula": "LuI3", "space_group": "R-3", "share_of_atoms": 0.444, "formation_energy_eV_per_atom": -1.539, "structure_is_by_analogy": true}, {"formula": "Lu", "share_of_atoms": 0.056}], "energy_above_that_mixture_meV_per_atom": -6}, "notes_on_the_results": {"notes": ["DFT reaches this structure both by itself and after a learned potential has taken the relaxation's first steps. No distortion of lower symmetry was looked for, except any that an order of spins or orbitals brings, so the crystal may be unstable against one.", "Through its 4 H and 3 I, Lu shares edges with 9 Lu.", "The strongest bonds, judged by their lengths, form layers, and the shortest contact between those is I–I at 4.19 Å.", "The relaxed crystal is itself among the listed phases, one built by analogy with a form of LuHCl.", "No lower state came from starting with parallel spins.", "It has no gap, as the valence and conduction bands overlap, by at least 0.23 eV.", "With spin–orbit coupling it has no gap, as the valence and conduction bands overlap by at least 0.19 eV. Without it there is none, as they overlap by at least 0.23 eV. The two overlaps come from different k-points, so a change in them needn't all be the coupling's."]}, "run_times": {"relaxation_and_ground_state": ["The learned potential PET-MAD, first guess at the structure, which DFT may not use (6 atoms): 12 s on 4 vCPUs (AMD EPYC).", "Our DFT code, r²SCAN+rVV10 single point, 5 runs (6 atoms): from 8 s (338 k-points, light settings) to 19 s (338 k-points, spin-polarised, light settings) on 4 vCPUs (Intel Xeon), summing to 69 s.", "Our DFT code, r²SCAN+rVV10 relaxation, 2 runs (6 atoms): 11 s (432 k-points, 7 steps) and 17 s (784 k-points, 4 steps) on 16 vCPUs (Intel Xeon).", "Our DFT code, r²SCAN+rVV10 relaxation, 2 runs (6 atoms): 9 s (121 k-points, 4 steps) and 17 s (98 k-points, 5 steps) on 4 vCPUs (Intel Xeon).", "Our DFT code, r²SCAN+rVV10 single point with band energies, 2 runs (6 atoms, 432 k-points): 9 s (bands at 208 k-points) and 11 s (bands at 595 k-points) on 16 vCPUs (Intel Xeon).", "Our DFT code, r²SCAN+rVV10 single point with band energies (6 atoms, 432 k-points, bands at 8 k-points): 9 s on 4 vCPUs (Intel Xeon).", "Our DFT code, r²SCAN+rVV10 single point with density of states (6 atoms, 169 k-points, 1,352-point k-mesh for the density of states): 22 s on 4 vCPUs (Intel Xeon).", "Our DFT code, r²SCAN+rVV10+SOC single point with density of states (6 atoms, 169 k-points, 1,352-point k-mesh for the density of states): 17 s on 16 vCPUs (Intel Xeon).", "Our DFT code, r²SCAN+rVV10+SOC single point with band energies (6 atoms, 169 k-points, bands at 10 k-points): 6 s on 16 vCPUs (Intel Xeon).", "Together these used 28 vCPU-minutes."]}}